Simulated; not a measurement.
{"formula": "Ba2Ru3O9(OH)", "space_group": "P2_12_12_1", "property": "effective masses", "method": {"name": "r²SCAN without spin–orbit coupling or phonons, as the bare bands' conductivity masses, averaged over each edge's carriers at 300 K", "program": "The DFT code and BoltzTraP2 26.3.1", "known_error": "We have no test on magnets or on bands as narrow as its holes', whose masses depend strongly on the functional, and whose real carriers often hop as small polarons."}, "notes": ["A carrier's mass is the harmonic mean over directions.", "The distance to the next band is the least at one k-point, among the states within 0.1 eV of the edge.", "A density-of-states mass is that of one band with both spins which would hold as many carriers.", "The moments are held in their order, which a real crystal may have lost at 300 K. Another order, even of nearly the same energy, can halve or double a heavy mass.", "Coordinates of k are in the reciprocal axes of the conventional cell.", "The remaining notes are on the crystal's structure and ground state.", "r²SCAN can choose the wrong magnetic order, or give one to a crystal that really has none."], "caution": "Some of these results are doubtful; see the notes after them.", "structure": {"cell": {"a": 7.066, "b": 9.896, "c": 12.26}, "sites": [["Ba", "4a", 0.2222, 0.1298, 0.3885], ["Ba", "4a", 0.2276, 0.667, 0.6032], ["Ru", "4a", 0.0643, 0.0108, 0.6501], ["Ru", "4a", 0.0726, 0.4946, 0.3373], ["Ru", "4a", 0.246, 0.2594, 0.7471], ["O", "4a", 0.0075, 0.353, 0.7697], ["O", "4a", 0.0022, 0.8246, 0.2278], ["O", "4a", 0.0324, 0.9433, 0.5139], ["O", "4a", 0.0389, 0.4408, 0.4947], ["O", "4a", 0.131, 0.0998, 0.7999], ["O", "4a", 0.1317, 0.5703, 0.1933], ["O", "4a", 0.1646, 0.189, 0.607], ["O", "4a", 0.1671, 0.6704, 0.3866], ["O", "4a", 0.1783, 0.0644, 0.1596], ["O", "4a", 0.1823, 0.593, 0.841], ["H", "4a", 0.1384, 0.3809, 0.5195]], "relaxed_in": "r²SCAN", "starting_structure": "a calculated one from the Materials Project"}, "values": {"electron_mass_mₑ": 1.8, "electron_masses_by_direction_mₑ": {"along a": 0.66, "along b": 8.0, "along c": 38}, "electron_density_of_states_mass_mₑ": 3.4, "effective_density_of_conduction_states_at_300_K_per_cm3": 1.6e+20, "conduction_bottom_at": "zone-boundary point k = (0, 0.5, 0)", "distance_to_the_next_conduction_band_of_its_spin_eV": 0.0, "distance_to_the_conduction_bottom_of_the_other_spin_eV": 0.21, "hole_mass_mₑ": 11, "hole_masses_by_direction_mₑ": {"along a": 6.2, "along b": 13, "along c": 45}, "hole_density_of_states_mass_mₑ": 9.9, "effective_density_of_valence_states_at_300_K_per_cm3": 7.8e+20, "valence_top_at": "near k = (0.39, 0.33, 0.11)", "distance_to_the_next_valence_band_of_its_spin_eV": 0.0, "distance_to_the_valence_top_of_the_other_spin_eV": 0.14}, "ground_state": {"method": "r²SCAN", "program": "dft", "energy_above_hull_meV_per_atom": 0, "magnetic_order": "ferrimagnetic"}, "notes_on_the_results": {"notes": ["Two bands of one spin meet at the conduction bottom, to within 5 meV.", "The gap of these bands, 0.56 eV, is well under HSE06's, 1.68, but HSE06 can overstate the gaps of such compounds, so either may be the nearer.", "The real crystal may be a metal, without these band edges.", "The remaining notes are on the crystal's structure and ground state.", "Without a U, the gap in r²SCAN of a compound with moments on an open d shell can be several times too narrow.", "The ground state leaves out spin–orbit coupling, which is strong on Ru, and can change or remove the moments, and with them the order and any gap."]}, "run_times": {"this_property": ["r²SCAN single point with band energies, 8 runs (64 atoms, 54 k-points, spin-polarised): from 53 s (bands at 1 k-point) to 28 min (bands at 160 k-points) on 16 vCPUs, summing to 97 min.", "BoltzTraP2, band interpolation and Boltzmann transport (64 atoms, 30 bands, 289 irreducible k-points): 5 s on 4 vCPUs (AMD EPYC).", "Together these used 26 vCPU-hours."]}}